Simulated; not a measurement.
{"formula": "Cu2Al2TeSe3", "space_group": "C2", "property": "band gap under pressure", "method": {"name": "r²SCAN, from cells of slightly less and more volume with the shape and atoms relaxed, at 0 K", "program": "dft", "known_error": "In our tests of r²SCAN on nine mostly stiff crystals without moments, the gap's dE/d ln V was on average 1.0 eV from the measured one and its dE/dP 7 meV per GPa, though a soft crystal's error per GPa can be many times that."}, "notes": ["The slopes leave out spin–orbit coupling, which can change them.", "The remaining notes are on the crystal's structure and ground state.", "r²SCAN puts Cu's and Ag's filled d levels too high, so such a compound's gap is typically 0.6 to 1.1 eV too narrow, and can close."], "values": {"gap_slope_with_pressure_meV_per_GPa": 52.7, "gap_slope_with_log_volume_eV": -3.52, "least_direct_gap_slope_with_log_volume_eV": -3.52, "hydrostatic_bulk_modulus_GPa": 66.9}, "structure": {"cell": {"a": 12.59, "b": 5.707, "c": 5.71, "beta": 116.33}, "sites": [["Cu", "4c", 0.1308, 0, 0.8678], ["Al", "4c", 0.1294, 0.5241, 0.3908], ["Te", "2a", 0, 0.2559, 0], ["Se", "2b", 0, 0.7636, 0.5], ["Se", "4c", 0.25, 0.2647, 0.746]], "relaxed_in": "r²SCAN", "starting_structure": "a calculated one from the Open Quantum Materials Database"}, "ground_state": {"method": "r²SCAN", "program": "dft", "energy_above_hull_meV_per_atom": 16, "band_gap_eV": 1.38, "band_gap_with_spin_orbit_eV": 1.34, "magnetic_order": "none"}, "notes_on_the_results": {"notes": ["With 2% less and more volume (steps of 0.02 in ln V), and the shape and atoms relaxed, the pressure changes by +1.40 and −1.28 GPa, which is a bulk modulus of 66.9 GPa. Each 1% of volume changes a by 0.31%, b by 0.33% and c by 0.36%, and the angles too.", "The r²SCAN gap changes by +68 meV when squeezed and by −73 meV when stretched, so dE/d ln V is −3.52 eV and dE/dP is 52.7 meV per GPa.", "The gap stays direct, so the least direct gap has nearly the same slope."]}, "run_times": {"this_property": ["r²SCAN relaxation in a fixed cell, 7 runs (8 atoms, 200 k-points): from 11 s (3 steps) to 20 s (4 steps) on 16 vCPUs (AMD EPYC), summing to 1.9 min.", "r²SCAN single point with band energies, 3 runs (8 atoms, 48 k-points): from 10 s (bands at 49 k-points) to 11 s (bands at 48 k-points) on 4 vCPUs (AMD EPYC), summing to 31 s.", "Together these used 33 vCPU-minutes."]}}